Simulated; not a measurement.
{"material": "TiN(001) on Zr-ended SrZrO₃(101) (orthorhombic perovskite structure)", "family": "metal films on oxides and halides", "design": {"metal": "TiN(001)", "substrate": "SrZrO3(101):Zr"}, "interface": "TiN(001) on Zr-ended SrZrO₃(101) (orthorhombic perovskite structure)", "metal_structure": "rock salt", "model": "A clean film on a clean face, at 0 K. It is strained to a common cell with at least six of its atoms to a layer, and never to a smaller one or a multiple of that, even where the two lattices match, so it usually meets the face at many different sites. The work of adhesion is the work to part them, or twice the metal's surface energy if that is less. The contact angle follows from it by the Young–Dupré equation.", "method": "r²SCAN+rVV10 with PAW at 450 eV, in the DFT code. The learned potential PET-MAD searched for the face's reconstruction and the film's placing, and DFT relaxed the lowest that it found, with the ceramic's lower half held and the film's outer layers rigid. There is no dipole correction. The metal's surface energy is for the film's own strain, by r²SCAN+rVV10, with its own PAW datasets and a smooth cutoff centred on 510 eV. The crystal was strained in the plane as the film is, and its planes' spacing was relaxed. A slab of eight such planes, with one cell in the plane and so no room to reconstruct, was relaxed, and counted from that crystal. With no strain that method gives 1.77 J/m², against 1.78 at 450 eV in the DFT code. Each material's crystal, the ceramic's surface energy and an insulator's band edges were calculated once beforehand, and aren't among this design's timed runs. The crystals and edges are from the DFT code, and a surface energy whose method isn't given above is from the DFT code.", "check_against_measurements": {"summary": "The work of adhesion was compared with published wetting, mostly read at second hand (Harding 1970, Ogino 1973, Li 1992, Gladkikh 2015, and others). Nearly all is of liquid drops, whose works were divided by 0.78, the median ratio of the liquids' measured tensions to the calculated surface energies. On 46 pairs, changes were 0.73 J/m² off, against 0.84 for predicting none, but changes of substrate alone were no better than predicting none, and Fe, Co and Ni on silica came out about 1 J/m² too low. So the least change is supported only for a change of metal. A single contact angle, fitted to all pairs, does better, at 0.60. Pairs that reacted in the laboratory were left out, though some are allowed here, such as Ti on MgO. The angle was not scored, and the height and the barrier are unchecked. Three pairs that were found later, on Y₂O₃ and BaTiO₃, were missed by 0.4 to 0.6 J/m², and leave those figures nearly as they are. Only 16 of the listed crystals were compared, so the rest are unchecked, as are films of Sb, Bi and compounds.", "properties": {"work of adhesion": {"bar": "missed, with an error in a change of 0.73 J/m² where at most 0.45 was allowed, and 73% of signs right where 80% were needed", "least_change_taken_as_resolved": "0.8 J/m²"}}, "failed": {"a work of adhesion's change between two substrates": "an error in a change of 0.68 J/m², against a bar of 0.45 and 0.60 for predicting no change"}}, "warnings": ["This face's ending names its highest atoms, or an ionic crystal's highest cation, which needn't make up its whole outer plane.", "The film is perfectly ordered, and none of its elements is let gather at a face. Its contact angle is only formal."], "caution": "Some of these results are doubtful; see the notes after them.", "work_of_adhesion_J_per_m2": 2.42, "work_to_part_J_per_m2": 2.42, "work_to_part_before_sides_relax_J_per_m2": 2.83, "work_to_part_by_PET_MAD_J_per_m2": 1.67, "given_back_as_sides_relax_J_per_m2": {"film": 0.27, "ceramic": 0.14}, "contact_angle_degrees": 60, "metal_surface_energy_J_per_m2": 1.6, "ceramic_surface_energy_mean_of_both_faces_J_per_m2": 1.44, "first_layer_above_highest_ceramic_atom_angstrom": 2.09, "first_layer_to_nearest_ceramic_atom": {"N–Sr": {"least_angstrom": 4.16, "mean_angstrom": 4.62, "film_atoms": 8, "film_atoms_near_the_least": 4, "near_means_within_angstrom": 0.35}, "N–O": {"least_angstrom": 2.89, "mean_angstrom": 2.93, "film_atoms": 8, "film_atoms_near_the_least": 8, "near_means_within_angstrom": 0.35}, "N–Zr": {"least_angstrom": 2.23, "mean_angstrom": 2.98, "film_atoms": 8, "film_atoms_near_the_least": 4, "near_means_within_angstrom": 0.35}, "Ti–Sr": {"least_angstrom": 4.55, "mean_angstrom": 4.61, "film_atoms": 8, "film_atoms_near_the_least": 8, "near_means_within_angstrom": 0.35}, "Ti–O": {"least_angstrom": 2.08, "mean_angstrom": 2.23, "film_atoms": 8, "film_atoms_near_the_least": 7, "near_means_within_angstrom": 0.35}, "Ti–Zr": {"least_angstrom": 3.04, "mean_angstrom": 3.06, "film_atoms": 8, "film_atoms_near_the_least": 8, "near_means_within_angstrom": 0.35}}, "in_the_top_angstrom_of_a_cell_of_the_bare_face": "8 O and 4 Zr", "area_angstrom2": 67.2, "film_principal_strains": [-0.0293, -0.0311], "angle_as_laid_between_film_shortest_in_plane_bond_and_face_shortest_repeat_degrees": 0.0, "k_mesh": [3, 3, 1], "electron_barrier_with_HSE06_edges_eV": 1.08, "ceramic_HSE06_gap_on_its_mesh_eV": 5.34, "barrier_range_over_the_middle_atoms_eV": 0.93, "barrier_definition": "The bulk's HSE06 conduction edge, lined up on the electrostatic potential at the slab's middle atoms, less the slab's r²SCAN+rVV10 Fermi level. The range is the span of those atoms' line-ups. That span is between single sites of a thin, relaxed slab, and isn't the mean's error. In 173 test designs the innermost atoms alone moved the mean by at most about 0.25 eV.", "bulk_HSE06_and_r2SCAN_edges_seconds_on_16_CPUs": 61, "crystals": ["SrZrO₃ is indexed in Pnma, with a = 5.824 Å, b = 8.187 Å, c = 5.776 Å, as DFT relaxed it. It started from the Crystallography Open Database's entry 1528398, which PET-MAD relaxed first."], "structure_relaxed_by_PET_MAD": {"cell_angstrom": [[0.0, 8.187, 0.0], [-8.203, 0.0, 0.0], [0.0, 0.0, 25.883]], "elements": ["Sr", "Sr", "O", "O", "O", "O", "Sr", "Sr", "O", "O", "O", "O", "Zr", "Zr", "Zr", "Zr", "O", "O", "O", "O", "Sr", "Sr", "O", "O", "O", "O", "Sr", "Sr", "O", "O", "O", "O", "Zr", "Zr", "Zr", "Zr", "O", "O", "O", "O", "Ti", "Ti", "Ti", "Ti", "Ti", "Ti", "Ti", "Ti", "N", "N", "N", "N", "N", "N", "N", "N", "Ti", "Ti", "Ti", "Ti", "Ti", "Ti", "Ti", "Ti", "N", "N", "N", "N", "N", "N", "N", "N", "Ti", "Ti", "Ti", "Ti", "Ti", "Ti", "Ti", "Ti", "N", "N", "N", "N", "N", "N", "N", "N", "Ti", "Ti", "Ti", "Ti", "Ti", "Ti", "Ti", "Ti", "N", "N", "N", "N", "N", "N", "N", "N"], "positions_angstrom": [[-2.002, 6.142, 5.512], [-6.499, 6.141, 5.531], [-3.818, 3.743, 5.502], [-3.817, 0.35, 5.502], [-0.202, 4.5, 5.5], [-0.201, 7.784, 5.501], [-5.771, 2.047, 5.718], [-1.976, 2.047, 5.717], [-7.9, 2.047, 7.051], [-6.089, 4.44, 7.231], [-6.089, 7.843, 7.231], [-3.619, 6.141, 7.321], [-8.147, 0.014, 7.489], [-8.147, 4.08, 7.488], [-4.026, 8.182, 7.489], [-4.026, 4.1, 7.489], [-4.418, 2.047, 7.766], [-1.981, 3.769, 7.832], [-1.981, 0.325, 7.832], [-0.16, 6.141, 7.92], [-6.17, 6.142, 9.486], [-2.074, 6.142, 9.603], [-7.855, 3.719, 9.583], [-7.846, 0.37, 9.583], [-4.275, 4.372, 9.611], [-4.281, 7.908, 9.61], [-1.838, 2.05, 9.762], [-5.996, 2.047, 9.815], [-3.985, 2.046, 11.557], [-1.953, 4.111, 11.52], [-1.954, 8.159, 11.493], [-8.087, 6.139, 11.188], [-4.015, 8.162, 11.607], [-8.098, -0.028, 11.58], [-8.096, 4.122, 11.58], [-4.016, 4.12, 11.609], [0.05, 2.045, 11.849], [-6.061, 4.055, 11.86], [-6.061, 0.029, 11.861], [-3.985, 6.14, 11.896], [-8.124, 10.233, 13.954], [-6.064, 8.188, 13.983], [-12.204, 10.233, 14.04], [-10.157, 8.18, 14.057], [-8.111, 6.139, 14.144], [-6.064, 12.279, 13.985], [-12.204, 6.14, 13.997], [-10.156, 12.286, 14.048], [-6.059, 10.234, 14.01], [-12.204, 8.192, 13.889], [-10.165, 10.234, 13.984], [-8.118, 8.167, 13.868], [-6.066, 6.14, 14.012], [-12.205, 12.273, 13.89], [-10.148, 6.141, 13.991], [-8.117, 12.299, 13.868], [-8.111, 12.269, 16.073], [-6.063, 10.232, 16.123], [-12.216, 12.279, 16.069], [-10.161, 10.233, 16.115], [-8.11, 8.197, 16.074], [-6.051, 6.138, 16.133], [-12.216, 8.187, 16.07], [-10.171, 6.138, 16.128], [-8.11, 10.232, 16.11], [-6.06, 8.186, 16.118], [-12.212, 10.232, 16.12], [-10.162, 8.185, 16.127], [-8.11, 6.138, 16.15], [-6.06, 12.278, 16.119], [-12.212, 6.138, 16.127], [-10.162, 12.278, 16.125], [-8.109, 10.234, 18.27], [-6.059, 8.187, 18.27], [-12.211, 10.234, 18.27], [-10.16, 8.187, 18.27], [-8.109, 6.14, 18.27], [-6.059, 12.281, 18.27], [-12.211, 6.14, 18.27], [-10.16, 12.281, 18.27], [-6.059, 10.234, 18.27], [-12.211, 8.187, 18.27], [-10.16, 10.234, 18.27], [-8.109, 8.187, 18.27], [-6.059, 6.14, 18.27], [-12.211, 12.281, 18.27], [-10.16, 6.14, 18.27], [-8.109, 12.281, 18.27], [-8.109, 12.281, 20.383], [-6.059, 10.234, 20.383], [-12.211, 12.281, 20.383], [-10.16, 10.234, 20.383], [-8.109, 8.187, 20.383], [-6.059, 6.14, 20.383], [-12.211, 8.187, 20.383], [-10.16, 6.14, 20.383], [-8.109, 10.234, 20.383], [-6.059, 8.187, 20.383], [-12.211, 10.234, 20.383], [-10.16, 8.187, 20.383], [-8.109, 6.14, 20.383], [-6.059, 12.281, 20.383], [-12.211, 6.14, 20.383], [-10.16, 12.281, 20.383]]}, "structure_relaxed_by_DFT": {"cell_angstrom": [[0.0, 8.187, 0.0], [-8.203, 0.0, 0.0], [0.0, 0.0, 25.883]], "elements": ["Sr", "Sr", "O", "O", "O", "O", "Sr", "Sr", "O", "O", "O", "O", "Zr", "Zr", "Zr", "Zr", "O", "O", "O", "O", "Sr", "Sr", "O", "O", "O", "O", "Sr", "Sr", "O", "O", "O", "O", "Zr", "Zr", "Zr", "Zr", "O", "O", "O", "O", "Ti", "Ti", "Ti", "Ti", "Ti", "Ti", "Ti", "Ti", "N", "N", "N", "N", "N", "N", "N", "N", "Ti", "Ti", "Ti", "Ti", "Ti", "Ti", "Ti", "Ti", "N", "N", "N", "N", "N", "N", "N", "N", "Ti", "Ti", "Ti", "Ti", "Ti", "Ti", "Ti", "Ti", "N", "N", "N", "N", "N", "N", "N", "N", "Ti", "Ti", "Ti", "Ti", "Ti", "Ti", "Ti", "Ti", "N", "N", "N", "N", "N", "N", "N", "N"], "positions_angstrom": [[-2.002, 6.142, 5.512], [-6.499, 6.141, 5.531], [-3.818, 3.743, 5.502], [-3.817, 0.35, 5.502], [-0.202, 4.5, 5.5], [-0.201, 7.784, 5.501], [-5.771, 2.047, 5.718], [-1.976, 2.047, 5.717], [-7.9, 2.047, 7.051], [-6.089, 4.44, 7.231], [-6.089, 7.843, 7.231], [-3.619, 6.141, 7.321], [-8.147, 0.014, 7.489], [-8.147, 4.08, 7.488], [-4.026, 8.182, 7.489], [-4.026, 4.1, 7.489], [-4.418, 2.047, 7.766], [-1.981, 3.769, 7.832], [-1.981, 0.325, 7.832], [-0.16, 6.141, 7.92], [-6.163, 6.139, 9.546], [-2.104, 6.139, 9.588], [-7.861, 3.771, 9.564], [-7.864, 0.324, 9.565], [-4.254, 4.368, 9.578], [-4.25, 7.912, 9.579], [-1.867, 2.047, 9.745], [-6.015, 2.047, 9.8], [-3.991, 2.046, 11.552], [-1.961, 4.104, 11.527], [-1.961, 8.177, 11.544], [-8.081, 6.141, 11.45], [-4.022, 8.166, 11.607], [-8.105, -0.006, 11.592], [-8.105, 4.1, 11.591], [-4.021, 4.115, 11.606], [0.048, 2.047, 11.782], [-6.063, 4.049, 11.765], [-6.063, 0.045, 11.766], [-3.999, 6.14, 11.791], [-8.12, 10.234, 13.858], [-6.065, 8.192, 13.866], [-12.211, 10.234, 13.882], [-10.162, 8.185, 13.881], [-8.109, 6.14, 13.916], [-6.065, 12.275, 13.865], [-12.214, 6.14, 13.875], [-10.162, 12.283, 13.885], [-6.062, 10.234, 13.96], [-12.214, 8.188, 13.837], [-10.169, 10.234, 13.936], [-8.114, 8.184, 13.825], [-6.064, 6.14, 13.953], [-12.214, 12.28, 13.837], [-10.159, 6.14, 13.934], [-8.115, 12.284, 13.825], [-8.114, 12.278, 15.93], [-6.064, 10.233, 16.064], [-12.214, 12.28, 15.935], [-10.163, 10.233, 16.055], [-8.114, 8.189, 15.929], [-6.058, 6.14, 16.062], [-12.214, 8.187, 15.934], [-10.168, 6.14, 16.055], [-8.115, 10.233, 16.023], [-6.064, 8.187, 16.024], [-12.214, 10.233, 16.013], [-10.164, 8.186, 16.013], [-8.114, 6.14, 16.012], [-6.064, 12.28, 16.023], [-12.214, 6.14, 16.028], [-10.164, 12.28, 16.015], [-8.113, 10.234, 18.188], [-6.062, 8.187, 18.188], [-12.215, 10.234, 18.188], [-10.164, 8.187, 18.188], [-8.113, 6.14, 18.188], [-6.062, 12.28, 18.188], [-12.215, 6.14, 18.188], [-10.164, 12.28, 18.188], [-6.062, 10.234, 18.188], [-12.215, 8.187, 18.188], [-10.164, 10.234, 18.188], [-8.113, 8.187, 18.188], [-6.062, 6.14, 18.188], [-12.215, 12.28, 18.188], [-10.164, 6.14, 18.188], [-8.113, 12.28, 18.188], [-8.113, 12.28, 20.301], [-6.062, 10.234, 20.301], [-12.215, 12.28, 20.301], [-10.164, 10.234, 20.301], [-8.113, 8.187, 20.301], [-6.062, 6.14, 20.301], [-12.215, 8.187, 20.301], [-10.164, 6.14, 20.301], [-8.113, 10.234, 20.301], [-6.062, 8.187, 20.301], [-12.215, 10.234, 20.301], [-10.164, 8.187, 20.301], [-8.113, 6.14, 20.301], [-6.062, 12.28, 20.301], [-12.215, 6.14, 20.301], [-10.164, 12.28, 20.301]]}, "notes_on_the_results": {"warnings": ["To fit the cell, the film's area is reduced by over 5%. The metal's surface energy is that strained film's. The comparison with measurements used unstrained ones, so it doesn't test this one.", "The work to part, the contact angle and any cap on the work of adhesion are the strained film's too. A thick film or a drop would shed the strain, and its values would need a less strained cell."]}, "run_times": ["search of a film's placings with PET-MAD (104 atoms): 64 s on 16 vCPUs (AMD EPYC).", "r²SCAN+rVV10 relaxation of a slab, 5 runs (40 to 104 atoms): 55 to 376 s each on 16 vCPUs (AMD EPYC).", "r²SCAN+rVV10 levels of a slab (104 atoms): 59 s on 16 vCPUs (AMD EPYC).", "r²SCAN+rVV10 relaxation of a metal's crystal and slab, 2 runs (16 atoms): 81 to 103 s each on 16 vCPUs (Intel Xeon)."]}